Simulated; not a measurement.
{"formula": "LaAu4As", "space_group": "F-43m", "property": "Bader charges", "method": {"name": "r²SCAN, with Bader's analysis of the density", "program": "our DFT code", "known_error": "In our tests on over 100 crystals, our DFT code's and VASP's mean charges of an element differed by 0.01 e in the median, and by about 0.3 e at most, in perchlorates, where our DFT code's match a calculation with all the electrons."}, "notes": ["A Bader charge is not an oxidation state: in a salt it's usually smaller, and in an alloy it also counts how the atoms share the space.", "Our own script averages the atoms' charges, and gives any maximum of the density on a bond between two like atoms of a non-metal or metalloid to those atoms.", "Electrons between the atoms, as in an electride, count as an atom's unless the density has a maximum there.", "The values leave out spin–orbit coupling."], "caution": "The crystal's structure or ground state is in some doubt; see the notes after the results.", "structure": {"cell": {"a": 7.942}, "sites": [["La", "4a", 0, 0, 0], ["Au", "16e", 0.6247, 0.6247, 0.6247], ["As", "4c", 0.25, 0.25, 0.25]], "relaxed_in": "r²SCAN", "starting_structure": "a calculated one from the Alexandria database"}, "values": {"mean_charges_e": {"La": 1.78, "Au": -0.32, "As": -0.52}, "mean_basin_volumes_Å3": {"La": 20.4, "Au": 20.1, "As": 24.3}}, "ground_state": {"method": "r²SCAN", "program": "our DFT code", "energy_above_hull_meV_per_atom": 145, "magnetic_order": "none"}, "notes_on_the_results": {"notes": ["The remaining notes are on the crystal's structure and ground state.", "The ground state's bands, in r²SCAN, touch or overlap only slightly, and that functional can close a real gap."]}, "run_times": {"this_property": ["Our DFT code, r²SCAN single point with Bader charges (6 atoms, 9×9×9 k-mesh): 29 s on 4 vCPUs (Intel Xeon)."]}}